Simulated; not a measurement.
{"formula": "La2Rh4AuGe3", "space_group": "P-4m2", "property": "electric field gradients and quadrupole couplings", "method": {"name": "r²SCAN", "program": "dft", "known_error": "These runs use's own PAW data, which differ from the ground state's."}, "notes": ["The gradients are for atoms at rest. Vzz is the tensor's principal value of largest size. A coupling is the size of eQVzz/h, for the isotope's tabulated quadrupole moment Q (Stone, IAEA, INDC(NDS)-0833, 2021). A site's number counts its element's sites in the structure's order.", "Spin–orbit coupling is left out, which can move the gradients at and beside Au. In our tests it moved some heavy elements' by next to nothing, and Bi's in Bi₂Se₃ by over half."], "caution": "Some of these results are doubtful; see the notes after them.", "structure": {"cell": {"a": 4.243, "c": 10.559}, "sites": [["La", "2g", 0, 0.5, 0.2558], ["Rh", "1a", 0, 0, 0], ["Rh", "1b", 0.5, 0.5, 0], ["Rh", "2g", 0, 0.5, 0.6507], ["Au", "1c", 0.5, 0.5, 0.5], ["Ge", "1d", 0, 0, 0.5], ["Ge", "2g", 0, 0.5, 0.8794]], "relaxed_in": "r²SCAN", "starting_structure": "a calculated one from the Alexandria database"}, "values": {"sites": {"La": {"Vzz_1e21_V_per_m2": 4.6, "asymmetry": 0.39, "isotope": "139La", "quadrupole_coupling_size_MHz": 22.9, "highest_NQR_line_MHz": 4.83}, "Rh1": {"Vzz_1e21_V_per_m2": 3.05, "asymmetry": 0.0}, "Rh2": {"Vzz_1e21_V_per_m2": 3.31, "asymmetry": 0.0}, "Rh3": {"Vzz_1e21_V_per_m2": -4.86, "asymmetry": 0.06}, "Au": {"Vzz_1e21_V_per_m2": 1.17, "asymmetry": 0.0, "Vzz_axis": "along c", "isotope": "197Au", "quadrupole_coupling_size_MHz": 15.5, "highest_NQR_line_MHz": 7.76}, "Ge1": {"Vzz_1e21_V_per_m2": -8.73, "asymmetry": 0.0, "isotope": "73Ge", "quadrupole_coupling_size_MHz": 41.4, "highest_NQR_line_MHz": 6.9}, "Ge2": {"Vzz_1e21_V_per_m2": -6.19, "asymmetry": 0.13, "isotope": "73Ge", "quadrupole_coupling_size_MHz": 29.3, "highest_NQR_line_MHz": 4.88}}}, "ground_state": {"method": "r²SCAN", "program": "dft", "energy_above_hull_meV_per_atom": 87, "magnetic_order": "none"}, "notes_on_the_results": {"notes": ["By Löwdin's projections in the DFT code, Au's d orbitals hold 9.60 electrons, and dxy + dx²−y² − (dxz + dyz)/2 − dz² is −0.01, with z along the axis of Vzz. These counts move charge from anions to cations, so they compare only between sites with like neighbours, and to about 0.03 electron. A positive imbalance makes Vzz more positive, but uneven p orbitals, which aren't counted, often outweigh it.", "The gradient at Au is less sure than the known error says. Those of linear gold(I) were 11 to 38% too small, and those of square-planar gold(III) up to 1.9 mm/s off, most of all where the measured one is near zero.", "At La, Rh1, Rh2, Rh3, Ge1 and Ge2, a coarser mesh of k-points may change the gradient by up to a quarter, or by 0.04 × 10²¹ V/m² where it is small."]}, "run_times": {"this_property": ["r²SCAN single point with electric field gradients (10 atoms, 2,250 k-points): 5.1 min on 4 vCPUs (Intel Xeon).", "r²SCAN single point with electric field gradients on a coarser k-mesh as a check (10 atoms, 968 k-points): 48 s on 4 vCPUs (Intel Xeon).", "r²SCAN single point (10 atoms, 486 k-points): 70 s on 4 vCPUs (Intel Xeon).", "Together these used 28 vCPU-minutes."]}}